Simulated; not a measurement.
{"formula": "LiInSn", "space_group": "F-43m", "property": "band gap", "method": {"name": "HSE06, without phonons or spin–orbit coupling, but for the values that name the coupling", "program": "dft", "known_error": "In our tests HSE06 closed several narrow gaps, of up to 0.3 eV, and an optical one of 0.75 eV. A zero can also be false where the real crystal has a lower symmetry."}, "notes": ["The remaining notes are on the crystal's structure and ground state.", "A real form can lie above another if it is made at high pressure or temperature. DFT can also misrank two forms, as r²SCAN puts rutile above anatase, and hcp Co above bcc."], "caution": "The crystal's structure or ground state is in some doubt; see the notes after the results.", "values": {"band_gap_eV": 0.0, "band_gap_with_spin_orbit_eV": 0.0}, "structure": {"cell": {"a": 6.713}, "sites": [["Li", "4a", 0, 0, 0], ["In", "4c", 0.25, 0.25, 0.25], ["Sn", "4b", 0.5, 0.5, 0.5]], "relaxed_in": "r²SCAN", "starting_structure": "a measured one from the Crystallography Open Database"}, "ground_state": {"method": "r²SCAN", "program": "dft", "energy_above_hull_meV_per_atom": 36, "band_gap_eV": 0.0, "band_gap_with_spin_orbit_eV": 0.0, "magnetic_order": "none"}, "notes_on_the_results": {"notes": ["The valence and conduction bands overlap, by at least 0.06 eV.", "When HSE06 is made self-consistent with spin–orbit coupling, any gap is still under 0.05 eV.", "The remaining notes are on the crystal's structure and ground state.", "The crystal lies 36 meV per atom above another structure of this formula, one from the Materials Project in space group F-43m too but with its atoms arranged differently.", "The ground state's bands, in r²SCAN, touch or overlap only slightly, and that functional can close a real gap."]}, "run_times": {"this_property": ["HSE06 single point with band energies (3 atoms, 6×6×6 k-mesh, bands at 2 k-points): 16 s on 16 vCPUs (AMD EPYC).", "HSE06+SOC single point (3 atoms, 6×6×6 k-mesh): 33 s on 16 vCPUs (AMD EPYC).", "Together these used 13 vCPU-minutes."]}}